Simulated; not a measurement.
{"formula": "Y3RuIr2In2Sn", "space_group": "Amm2", "property": "optical response and colour of a metal", "method": {"name": "r²SCAN", "program": "dft", "known_error": "In our tests on 21 metals, its reflectance near 633 nm missed the measured one by 4 percentage points in the median, but by 19 to 28 in copper, TiN and AuAl₂, and in an earlier test by 38 in VN."}, "notes": ["The spectrum is that of independent particles, without local fields or spin–orbit coupling. The free electrons' damping isn't calculated, but taken as 0.1 eV. The transitions between bands are smeared by 0.1 eV, and their lifetimes, which would smooth peaks and dips, are left out.", "A reflectance is a flat surface's at normal incidence, and the colour is that of its mirror reflection in daylight. They and ε are means over polarisations. The film is free-standing and has that mean ε, and the sunlight is AM1.5G. The sphere is far smaller than the wavelength, and a value for a range is a mean over photon energy. The dip is the lowest clear local minimum from 390 to 750 nm, and its place is only rough.", "The lowest plasmon is taken as the first energy at which ε₁ rises through zero with an ε₂ under 2, or under 5 if that zero is sharp. The strongest peak of energy loss can lie far higher. Over 8 eV ε₁ often grazes zero, so the plasmon can be many eV wide, and another zero could have counted. Its energy hasn't been tested against measurement."], "structure": {"cell": {"a": 3.894, "b": 13.029, "c": 7.501}, "sites": [["Y", "2a", 0, 0, 0], ["Y", "4d", 0, 0.2035, 0.3853], ["Ru", "2a", 0, 0, 0.5781], ["Ir", "4e", 0.5, 0.1661, 0.0923], ["In", "4e", 0.5, 0.1277, 0.7192], ["Sn", "2b", 0.5, 0, 0.3328]], "relaxed_in": "r²SCAN", "starting_structure": "a calculated one from the Open Quantum Materials Database"}, "values": {"unscreened_plasma_energy_of_free_electrons_eV": 2.78, "least_unscreened_plasma_energy_over_polarisations_eV": 2.33, "polarisation_of_plasmon_and_onset": "along a", "lowest_plasmon_eV": 14.32, "interband_onset_eV": null, "reflectance_percent": {"450 nm": 50, "550 nm": 45, "633 nm": 52, "650 nm": 53}, "permittivity_at_633_nm": {"ε1": -1.1, "ε2": 16}, "dip_in_reflectance": {"wavelength_nm": 540, "reflectance_percent": 44}, "interband_ε2": {"0.5 eV": 84, "0.75 eV": 64, "1 eV": 32, "1.25 eV": 24, "1.5 eV": 23, "2 eV": 16, "3 eV": 13, "5 eV": 8.3}, "plasmonic_quality_−ε1/ε2_at_633_nm": 0.07, "colour_CIELAB": {"L*": 74, "a*": 6, "b*": -3, "C*": 6}, "sunlight_absorbed_by_an_opaque_piece_percent": 43, "daylight_through_a_10_nm_film_percent": 30, "width_of_hyperbolic_range_eV": 0.0, "absorption_of_a_small_sphere_in_water_um2_per_um3": {"400 to 700 nm": 16, "700 to 1350 nm": 6.0}, "mean_interband_ε2_from_800_to_2500_nm": 42}, "ground_state": {"method": "r²SCAN", "program": "dft", "energy_above_hull_meV_per_atom": 19, "magnetic_order": "none"}, "notes_on_the_results": {"notes": ["The free electrons' plasma energy is 2.78 eV (3.3 along a, 2.6 along b and 2.3 along c). The plasmon is given for light polarised along a, where the crystal conducts best. That polarisation's ε₁ first rises through zero at 0.66 eV, but with an ε₂ of 45 that is too damped to count as a plasmon. The lowest zero that is sharp, or has little loss, is the plasmon at 14.32 eV.", "For light polarised along a, the ε₂ of the transitions between bands is already over 1 at 0.3 eV, the lowest energy that is looked at, so no onset is given. A clear window, in which it stays under 1 just above the plasmon, is looked for only where the plasmon lies under 5 eV.", "At 633 nm, by axis, ε is 0.25 + 16i along a, −2.5 + 16i along b and −0.96 + 17i along c. Depending on the polarisation, it reflects 50% along a, 53% along b and 52% along c, a contrast of 4 points by the unrounded values.", "The absorption of a small sphere of it in water has no strong, clear peak between 0.5 and 5 eV, but rises to 64 μm² per μm³ by 5 eV. The sphere's plasmon needs ε₁ near −3.5 and a small ε₂.", "From 2.52 eV to 4.06 eV, ε₁ is negative for one polarisation and positive for another, and that is the widest of several such stretches. But to count as hyperbolic it has to be larger in size than ε₂ in both, and no such range is 0.05 eV wide. Within that stretch it comes nearest at 3.10 eV, where ε is −2.1 + 14i along a, 2.1 + 12i along b and −2.1 + 12i along c."]}, "run_times": {"this_property": ["r²SCAN single point with independent-particle optics (9 atoms, 360 k-points, 180-point k-mesh for the optics, 149 bands, k·p interpolation between the k-points): 2.4 min on 4 vCPUs (AMD EPYC)."]}}